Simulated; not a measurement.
{"material": "amorphous HfAl₂O₅", "defect": "interstitial Ca", "method": "These results are calculated by density functional theory, in the hybrid HSE06 unless a key names another functional. The film is modelled by 6 periodic cells, with no surface, which were chosen from 8 for a low energy and a wide gap. First the learned potential PET-MAD-S 1.6 quenched them from the melt at about 70 K/ps, with springs to keep hot anions from pairing. r²SCAN then aged each by keeping whichever of over 100 local disturbances lowered it, and r²SCAN+rVV10 relaxed it to zero stress. Plain r²SCAN then relaxed its atoms once more. Each site is a random hollow of a cell. The film only relaxes about the defect, and isn't melted or annealed with it, so an impurity that was there during growth may be bonded otherwise. The search can move the defect by a bond or more, and to another place at each charge. Our plane-wave PAW DFT code relaxed each charge at fixed volume and spin, first in r²SCAN (500 eV) from distorted starts and from the neighbouring charges' structures, and then in HSE06 (450 eV) from the best of those, at the k-point (¼, ¼, ¼), with Γ too for the band edges. Spin–orbit coupling and zero-point motion are left out. Charged cells have Kumagai and Oba's correction, and vertical levels that of Gake et al., both in our own code, with the film's dielectric constants from perturbation theory in r²SCAN, at Γ in one to three of its cells.", "known_error": "In our tests, mostly on vacancies, H and main-group guests in oxides and nitrides, a site's thermodynamic level in HSE06 moved by 0.05 eV in VASP at the same structures (root mean square), by 0.2 in a cell four times as large, and by 0.2 with 60% more starts, which moved a mean of six sites by 0.1. Most hardly moved, and a few by 1 eV or more. Those starts moved HSE06's vertical levels by 0.4 eV, and formation energies in both HSE06 and r²SCAN by 0.2, apart from two sites in Si₃N₄. Where we compared them, HSE06's gaps of such cells lay from about 1.5 eV under measured ones (SiO₂ and AlN) to about 1 over (Nb₂O₅), so whether a level near an edge is in a real film's gap isn't settled.", "check_against_measurements": "In HSE06, eleven vertical levels in amorphous oxides were 0.9 eV from measured absorption, photoemission and detrapping energies (root mean square), which misses our bar of 0.6, though an absorption also has the attraction that these leave out. The error in a change was 1.2 eV, against 2.1 for predicting none. HSE06's thermodynamic levels in two silicate glasses failed against redox potentials in melts: under 80% of pairs were in order, and changes were worse than predicting none. A melt compensates each charge and these cells don't, and the errors follow the defect's charge, by about 1 eV for each unit.", "definitions": "A level is the Fermi level at which two relaxed charges are equal in energy, whatever barrier lies between them. A vertical level keeps the atoms of its first charge, and has no attraction between electron and hole. Each method's edges are its own highest filled and lowest empty levels of the same cell with nothing added. They can be tail states, and they and the film's own traps can lie on the miscoordinated atoms that a fast quench leaves. U is the level at which a charge gains an electron less that at which it loses one. It is given only at sites where every carrier is on or beside the defect, and the spin on the Ca changes in both steps with no bond between anions made or broken, so its mean needn't be the difference of the mean levels. A carrier counts as spread if under about half of it lies in a sphere of 15 atoms' volume. So small a cell can't hold a shallow, hydrogen-like state. A state with no unpaired electron is spin-restricted. Each method has its own state of each charge, which is the lowest that it found, except that one with a spread carrier has to be 0.7 eV lower to count, and one with a carrier trapped elsewhere 0.5 eV. Charges that weren't tried can be lower, as the film itself can trap further carriers. A bond is any contact within 0.45 Å of the covalent radii's sum that no third atom bridges at over 80°. Formation energies have the Fermi level at the method's own valence edge, and exchange atoms with fcc Ca. They leave out what the glass itself gained, where undoing the defect shows a gain. If the Ca held all the change, its formal valence would be the charge. An atom's spin or share is that in its Voronoi cell.", "charges_tried": ["+2", "+1", "0"], "site": "1 of 6", "place_angstrom": [3.44, 1.99, 4.92], "the_host_cells_atoms_by_number_of_bonds_in_r2scan": {"Al": {"4": 7, "5": 19, "6": 2}, "Hf": {"5": 1, "6": 4, "7": 8, "8": 1}, "O": {"2": 2, "3": 48, "4": 20}}, "structure_before_relaxing_made_from_the_r2scan_host": {"lattice_angstrom": [[10.701, 0.429, -0.087], [0.432, 10.55, 0.058], [-0.091, 0.06, 11.03]], "positions_angstrom": {"Al1": [8.18, 1.33, 3.96], "Al2": [1.84, 8.14, 5.42], "Al3": [6.03, 7.65, 1.26], "Al4": [7.5, 6.1, 3.25], "Al5": [4.05, 1.26, 1.24], "Al6": [1.04, 1.0, 4.58], "Al7": [5.02, 3.07, 10.17], "Al8": [5.67, 1.06, 7.17], "Al9": [3.54, 5.79, 11.49], "Al10": [9.41, 4.62, 0.32], "Al11": [4.93, 4.91, 3.36], "Al12": [7.87, 7.43, 9.69], "Al13": [9.04, 1.75, 6.68], "Al14": [6.92, 3.25, 7.72], "Al15": [5.75, 8.58, 8.24], "Al16": [3.57, 0.97, 8.9], "Al17": [7.53, 7.32, 6.59], "Al18": [1.52, 2.68, 6.97], "Al19": [4.56, 9.72, 5.93], "Al20": [3.55, 9.8, 3.42], "Al21": [8.38, 9.15, 2.15], "Al22": [6.75, 5.09, 10.49], "Al23": [5.56, 7.41, 4.66], "Al24": [1.27, 4.99, 5.55], "Al25": [7.17, 3.0, 2.05], "Al26": [10.53, 2.21, 2.16], "Al27": [9.54, 9.46, 4.95], "Al28": [5.02, 1.67, 4.08], "Hf29": [1.59, 10.29, 7.63], "Hf30": [3.28, 8.94, -0.15], "Hf31": [6.68, 10.73, 10.71], "Hf32": [8.6, 4.65, 5.59], "Hf33": [10.26, 10.85, 10.45], "Hf34": [10.01, 4.77, 8.39], "Hf35": [0.98, 8.99, 2.26], "Hf36": [10.34, 6.63, 2.71], "Hf37": [1.98, 3.88, 2.41], "Hf38": [4.54, 4.37, 6.23], "Hf39": [2.85, 7.07, 8.22], "Hf40": [10.35, 7.93, 7.48], "Hf41": [1.39, 2.87, 10.62], "Hf42": [0.49, 6.99, 10.68], "O43": [7.77, 4.12, 0.75], "O44": [2.21, -0.12, 9.38], "O45": [5.91, 6.91, 2.87], "O46": [2.28, 8.47, 3.8], "O47": [3.92, 5.57, 7.66], "O48": [8.78, 2.19, 2.43], "O49": [4.36, 7.45, 0.81], "O50": [1.09, 3.23, 8.57], "O51": [11.25, 6.41, 8.71], "O52": [6.91, 9.18, 9.52], "O53": [6.84, 9.27, 1.28], "O54": [7.34, 1.5, 7.35], "O55": [7.25, 6.62, 4.98], "O56": [9.96, 6.26, 0.68], "O57": [0.4, 1.39, 6.24], "O58": [4.9, 4.82, 10.82], "O59": [1.22, 8.4, 8.51], "O60": [2.63, 2.28, 1.32], "O61": [0.47, 9.01, 6.15], "O62": [5.11, 2.75, 7.21], "O63": [5.61, 2.14, 0.77], "O64": [2.95, 10.68, 4.95], "O65": [8.56, 2.8, 5.08], "O66": [6.7, 4.52, 6.45], "O67": [4.15, 0.7, 2.89], "O68": [4.6, 5.9, 4.83], "O69": [1.1, 2.42, 3.57], "O70": [1.18, 7.02, 1.69], "O71": [2.02, 4.62, 0.33], "O72": [8.42, 10.05, 3.61], "O73": [3.07, 8.68, 6.64], "O74": [6.48, 3.74, 9.33], "O75": [4.26, 8.16, 9.1], "O76": [5.04, 10.22, 7.71], "O77": [9.79, 9.53, 1.17], "O78": [8.03, 0.95, 10.65], "O79": [5.19, 0.65, 5.5], "O80": [3.66, 5.06, 2.17], "O81": [6.91, 6.78, 0.01], "O82": [4.58, 10.53, 11.15], "O83": [8.78, 3.42, 7.53], "O84": [1.17, 5.21, 3.82], "O85": [10.11, 3.74, 10.13], "O86": [3.32, 2.5, 9.88], "O87": [9.06, 6.25, 7.04], "O88": [5.36, 1.34, 9.22], "O89": [10.69, 4.52, 6.23], "O90": [0.11, 0.19, 3.27], "O91": [10.96, 1.52, 0.46], "O92": [6.58, 1.87, 3.36], "O93": [1.4, 6.61, 6.29], "O94": [8.47, 5.59, 9.7], "O95": [8.94, 0.54, 5.42], "O96": [8.76, 8.59, 6.32], "O97": [2.52, 6.86, 10.29], "O98": [2.85, 9.69, 1.76], "O99": [2.57, 1.3, 7.43], "O100": [10.47, 8.35, 3.78], "O101": [6.9, 7.16, 8.23], "O102": [4.43, 3.36, 4.22], "O103": [6.62, 4.52, 2.99], "O104": [9.51, 8.24, 9.44], "O105": [2.5, 3.84, 6.05], "O106": [8.4, 7.4, 2.43], "O107": [5.84, 8.25, 6.37], "O108": [10.1, 0.73, 8.36], "O109": [1.08, 8.97, 11.05], "O110": [10.76, 3.94, 1.51], "O111": [9.09, 5.32, 3.73], "O112": [4.79, 8.92, 4.29], "Ca113": [3.44, 1.99, 4.92]}}, "gap_in_hse06_ev": 5.98, "gap_in_r2scan_ev": 4.72, "levels": [{"charges": "+2/+1", "above_valence_edge_in_hse06_ev": 4.91, "below_conduction_edge_in_hse06_ev": 1.07, "above_valence_edge_in_r2scan_ev": 3.95}, {"charges": "+1/0", "above_valence_edge_in_hse06_ev": 4.89, "below_conduction_edge_in_hse06_ev": 1.09, "above_valence_edge_in_r2scan_ev": 4.07}, {"charges": "+2/0", "above_valence_edge_in_hse06_ev": 4.9, "below_conduction_edge_in_hse06_ev": 1.08, "above_valence_edge_in_r2scan_ev": 4.01}], "vertical_levels": [{"from_charge": "+1", "to_charge": "+2", "above_valence_edge_in_hse06_ev": 3.1, "below_conduction_edge_in_hse06_ev": 2.88}, {"from_charge": "0", "to_charge": "+1", "above_valence_edge_in_hse06_ev": 3.34, "below_conduction_edge_in_hse06_ev": 2.64}], "u_by_charge_in_hse06_ev": {"+1": -0.02}, "states_in_hse06": [{"charge": "+2", "unpaired_electrons": 0, "lowest_of_the_charges_tried_at_fermi_levels": "below 4.90 eV", "formation_energy_in_r2scan_ev": -6.42, "correction_included_in_hse06_ev": 0.96, "bonds_of_the_added_Ca": "O at 2.20, O at 2.23, O at 2.25, O at 2.25, O at 2.27, O at 2.36, O at 2.75, O at 2.85 Å", "unpaired_electrons_tried_in_either_method": [0], "starts": {"HSE06": 1, "r²SCAN": 8}, "largest_force_ev_per_angstrom": 0.035, "relaxed_positions_of_atoms_that_moved_over_0.15_angstrom": {"Al1": [8.31, 1.39, 3.79], "Al6": [0.55, 0.97, 4.56], "Al10": [9.27, 4.69, 0.24], "Al11": [4.92, 4.76, 3.36], "Al18": [1.4, 2.84, 7.09], "Al19": [4.78, 9.48, 6.0], "Al25": [7.09, 3.0, 1.9], "Al26": [10.33, 2.0, 1.63], "Al28": [5.26, 1.53, 3.98], "Hf33": [10.17, 10.58, 10.21], "Hf37": [1.88, 3.75, 2.53], "Hf38": [4.7, 4.49, 6.34], "Hf42": [0.56, 6.85, 10.75], "O47": [4.08, 5.64, 7.75], "O48": [8.71, 2.18, 2.19], "O50": [1.08, 3.35, 8.67], "O54": [7.41, 1.44, 7.19], "O57": [0.4, 1.51, 6.39], "O64": [2.48, 10.55, 4.94], "O69": [1.37, 2.48, 3.99], "O76": [5.23, 10.1, 7.66], "O78": [8.04, 0.88, 10.5], "O80": [3.63, 4.9, 2.21], "O90": [0.15, 0.37, 2.91], "O91": [10.91, 1.41, 0.06], "O92": [6.69, 1.81, 3.2], "O95": [9.53, 0.69, 5.04], "O101": [7.03, 7.24, 8.22], "O102": [4.59, 3.21, 4.28], "O105": [2.58, 3.91, 6.18], "O107": [5.88, 8.08, 6.3], "O108": [10.02, 0.57, 8.14], "O110": [10.84, 3.7, 1.49], "Ca113": [3.11, 1.88, 5.3]}}, {"charge": "+1", "unpaired_electrons": 1, "carriers": "on or beside the defect", "formation_energy_in_r2scan_ev": -2.46, "correction_included_in_hse06_ev": 0.31, "bonds_of_the_added_Ca": "O at 2.16, O at 2.26, O at 2.27, O at 2.35, O at 2.37, O at 2.63, Hf at 3.01 Å", "atoms_with_most_spin": [{"atom": "Hf37", "spin": 0.46, "from_the_added_atom_angstrom": 3.0, "bonds": "O at 2.05, O at 2.07, O at 2.11, O at 2.17, O at 2.18, O at 2.43, Ca at 3.01 Å"}, {"atom": "Ca113", "spin": 0.17}], "other_minima": [{"uncorrected_energy_over_this_in_hse06_ev": -0.25, "unpaired_electrons": 1, "carriers": "some trapped elsewhere in the film"}], "unpaired_electrons_tried_in_either_method": [1], "starts": {"HSE06": 2, "r²SCAN": 18}, "largest_force_ev_per_angstrom": 0.035, "relaxed_positions_of_atoms_that_moved_over_0.15_angstrom": {"Al3": [6.24, 7.74, 1.32], "Al4": [7.36, 6.04, 3.23], "Al5": [3.94, 1.47, 1.25], "Al6": [0.36, 0.8, 4.72], "Al9": [3.9, 6.05, 11.4], "Al11": [4.8, 4.81, 3.29], "Al13": [9.19, 1.55, 7.0], "Al15": [5.82, 8.55, 8.4], "Al16": [3.54, 1.01, 9.18], "Al18": [1.65, 2.63, 7.11], "Al19": [4.79, 9.55, 6.04], "Al20": [3.42, 9.83, 3.52], "Al21": [8.39, 9.24, 2.28], "Al28": [5.23, 1.55, 4.07], "Hf29": [1.75, 10.26, 7.62], "Hf33": [10.24, 10.66, 10.46], "Hf36": [10.11, 6.69, 2.74], "Hf37": [1.8, 4.46, 2.17], "Hf38": [4.69, 4.41, 6.26], "Hf41": [1.26, 2.85, 10.69], "Hf42": [0.58, 6.74, 10.75], "O49": [4.59, 7.64, 0.73], "O52": [6.9, 9.17, 9.72], "O53": [6.86, 9.43, 1.39], "O57": [0.45, 1.4, 6.53], "O58": [5.0, 4.9, 10.67], "O60": [2.51, 2.51, 1.51], "O64": [2.52, 10.76, 4.84], "O65": [8.14, 2.86, 4.92], "O66": [6.76, 4.62, 6.56], "O67": [4.02, 0.84, 2.95], "O69": [0.49, 2.31, 3.79], "O70": [1.18, 6.78, 1.8], "O71": [1.69, 4.73, 0.08], "O72": [8.37, 10.13, 3.77], "O76": [5.26, 10.09, 7.72], "O80": [3.7, 5.24, 1.96], "O82": [4.49, 10.7, 11.15], "O84": [0.96, 5.24, 3.87], "O86": [3.31, 2.54, 10.1], "O90": [-0.04, 0.04, 3.1], "O92": [6.58, 1.73, 3.11], "O95": [9.33, 0.77, 5.28], "O99": [2.76, 1.29, 7.55], "O101": [7.03, 7.26, 8.25], "O102": [4.67, 3.26, 4.33], "O103": [6.48, 4.51, 2.83], "O106": [8.21, 7.46, 2.43], "O107": [5.83, 8.08, 6.32], "O108": [10.05, 0.54, 8.33], "O109": [1.1, 8.79, 11.12], "O110": [10.74, 3.83, 1.4], "O111": [8.97, 5.29, 3.62], "Ca113": [2.62, 2.32, 4.13]}}, {"charge": "0", "unpaired_electrons": 0, "carriers": "on or beside the defect", "lowest_of_the_charges_tried_at_fermi_levels": "above 4.90 eV", "formation_energy_in_r2scan_ev": 1.61, "bonds_of_the_added_Ca": "O at 2.19, O at 2.27, O at 2.31, O at 2.32, O at 2.34, O at 2.83, Hf at 3.05 Å", "other_minima": [{"uncorrected_energy_over_this_in_hse06_ev": 0.23, "unpaired_electrons": 2, "carriers": "some trapped elsewhere in the film"}], "unpaired_electrons_tried_in_either_method": [0, 2], "starts": {"HSE06": 3, "r²SCAN": 21}, "largest_force_ev_per_angstrom": 0.043, "relaxed_positions_of_atoms_that_moved_over_0.15_angstrom": {"Al1": [8.17, 1.43, 3.85], "Al3": [6.32, 7.79, 1.3], "Al4": [7.31, 5.96, 3.18], "Al5": [3.94, 1.5, 1.31], "Al6": [0.37, 0.81, 4.73], "Al9": [4.0, 6.16, 11.35], "Al11": [4.54, 4.57, 3.28], "Al13": [9.2, 1.53, 7.02], "Al15": [5.84, 8.6, 8.61], "Al16": [3.52, 1.05, 9.23], "Al18": [1.71, 2.6, 7.14], "Al19": [4.9, 9.45, 6.0], "Al20": [3.35, 9.85, 3.53], "Al21": [8.42, 9.21, 2.32], "Al22": [6.88, 5.09, 10.39], "Al23": [5.36, 7.32, 4.48], "Al28": [5.27, 1.49, 4.11], "Hf29": [1.77, 10.25, 7.61], "Hf31": [6.68, 10.84, 10.87], "Hf33": [10.23, 10.67, 10.46], "Hf36": [10.1, 6.61, 2.7], "Hf37": [1.96, 4.48, 2.18], "Hf38": [4.78, 4.4, 6.28], "Hf41": [1.24, 2.88, 10.68], "Hf42": [0.6, 6.72, 10.74], "O49": [4.67, 7.76, 0.68], "O52": [6.93, 9.17, 9.86], "O53": [6.89, 9.48, 1.45], "O54": [7.42, 1.36, 7.38], "O55": [7.39, 6.35, 4.94], "O57": [0.48, 1.4, 6.54], "O58": [5.03, 4.95, 10.63], "O60": [2.48, 2.47, 1.41], "O62": [5.26, 2.72, 7.23], "O64": [2.49, 10.74, 4.88], "O65": [8.05, 2.86, 4.91], "O66": [6.79, 4.62, 6.65], "O67": [3.99, 0.86, 2.99], "O68": [4.54, 5.75, 4.7], "O69": [0.53, 2.3, 3.81], "O70": [1.12, 6.81, 1.77], "O71": [1.66, 4.74, 0.05], "O72": [8.38, 10.14, 3.79], "O74": [6.59, 3.63, 9.35], "O76": [5.42, 9.96, 7.65], "O80": [3.68, 5.48, 1.88], "O82": [4.45, 10.77, 11.18], "O83": [8.86, 3.31, 7.44], "O84": [0.98, 5.22, 3.83], "O86": [3.32, 2.63, 10.01], "O90": [-0.05, 0.03, 3.12], "O92": [6.57, 1.68, 3.05], "O94": [8.46, 5.63, 9.55], "O95": [9.34, 0.79, 5.29], "O97": [2.67, 6.89, 10.36], "O99": [2.81, 1.25, 7.55], "O100": [10.27, 8.38, 3.69], "O101": [7.02, 7.38, 8.21], "O102": [4.78, 3.13, 4.56], "O103": [6.31, 4.47, 2.79], "O106": [8.21, 7.42, 2.38], "O107": [5.89, 7.95, 6.06], "O108": [10.07, 0.53, 8.33], "O109": [1.09, 8.79, 11.11], "O111": [8.94, 5.15, 3.47], "O112": [4.63, 8.94, 4.3], "Ca113": [2.67, 2.34, 4.23]}}]}